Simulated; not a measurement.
{"formula": "Mg2GeS4", "space_group": "Pnma", "property": "relaxed structure and formation energy", "method": {"name": "r²SCAN", "program": "dft", "known_error": "On compounds other than oxides and halides in our tests, it missed measured formation enthalpies by 0.06 eV per atom and volumes by 1.6% on average. Its competing phases and elements may have used any of our builds. Put on one zero, their energies agreed within 0.13 meV per atom in nine of ten, but about one magnetic run in fifty ended in another state."}, "notes": ["A learned potential took the relaxation's first steps, and DFT finished it. No distortion of lower symmetry was looked for, except any that an order of spins or orbitals brings, so the crystal may be unstable against one.", "The hull is built from a list of measured and predicted phases of these elements, in the same method. Most of those were relaxed by a learned potential and then loosely by DFT, which in a few left the potential's cell as it was.", "A label such as Mg1 counts that element's sites, in the structure's order.", "The formation energy is relative to hcp Mg, diamond Ge and orthorhombic S₈.", "The gap in r²SCAN is typically 20 to 30% too narrow, by our tests."], "structure": {"cell": {"a": 12.83, "b": 7.463, "c": 6.024}, "sites": [["Mg", "4a", 0, 0, 0], ["Mg", "4c", 0.2307, 0.25, 0.4957], ["Ge", "4c", 0.4107, 0.25, 0.913], ["S", "4c", 0.0685, 0.25, 0.744], ["S", "4c", 0.4075, 0.25, 0.2763], ["S", "8d", 0.167, 0.5179, 0.2492]], "relaxed_in": "r²SCAN", "before_relaxation": {"source": "a calculated one from the Materials Project", "space_group": "Pnma", "cell": {"a": 12.825, "b": 7.459, "c": 6.024}, "sites": [["Mg", "4a", 0, 0, 0], ["Mg", "4c", 0.2304, 0.25, 0.4963], ["Ge", "4c", 0.4105, 0.25, 0.9132], ["S", "4c", 0.0683, 0.25, 0.7439], ["S", "4c", 0.4071, 0.25, 0.2763], ["S", "8d", 0.1672, 0.5177, 0.2496]]}}, "values": {"formation_energy_eV_per_atom": -1.168, "energy_above_hull_meV_per_atom": 0, "cohesive_energy_eV_per_atom": 3.9, "band_gap_eV": 2.78, "gap_is_direct": false, "least_direct_gap_eV": 2.92, "density_g_per_cm3": 2.87, "volume_Å3_per_atom": 20.6, "magnetic_order": "none", "dimensions_of_bonding": 3, "is_polar": false, "nearest_neighbours_Å": {"Ge–S": 2.19, "Mg–S": 2.56}, "neighbours": {"Mg1": "6 S (2 at 2.58, 2 at 2.59 and 2 at 2.62 Å) [MgS₆ octahedron, angles 83 to 97°]", "Mg2": "6 S (1 at 2.56, 3 at 2.62 and 2 at 2.66 Å) [MgS₆ octahedron, angles 81 to 99°]", "Ge": "4 S (1 at 2.19 and 3 at 2.23 Å) [GeS₄ tetrahedron, angles 102 to 116°]", "S1": "1 Ge at 2.23 Å and 3 Mg (1 at 2.56 and 2 at 2.58 Å)", "S2": "1 Ge at 2.19 Å and 3 Mg (2 at 2.59 and 1 at 2.62 Å)", "S3": "1 Ge at 2.23 Å and 3 Mg (2 at 2.62 and 1 at 2.66 Å)"}, "shortest_distances_of_other_pairs_Å": {"Mg–Ge": 3.31, "Mg–Mg": 3.73}, "lowest_mixture_of_other_formulas": [{"formula": "MgS", "space_group": "Fm-3m", "share_of_atoms": 0.571, "formation_energy_eV_per_atom": -1.677, "structure_is_from": "the Materials Project"}, {"formula": "GeS2", "space_group": "P2_1/c", "share_of_atoms": 0.429, "formation_energy_eV_per_atom": -0.402, "structure_is_from": "the Materials Project"}], "energy_above_that_mixture_meV_per_atom": -38}, "notes_on_the_results": {"notes": ["Through its 6 S, Mg1 shares edges with 4 Mg and 2 Ge, and corners with 4 Mg (Mg–S–Mg 123 to 129°) and 2 Ge. Through its 6 S, Mg2 shares edges with 2 Mg and 1 Ge, and corners with 8 Mg (Mg–S–Mg 123 to 132°) and 4 Ge. Through its 4 S, Ge shares edges with 3 Mg, and corners with 6 Mg.", "Learned potentials relaxed some other structures of this formula and put them higher, and DFT didn't calculate them. The nearest is in space group I-42m, and is estimated to lie about 60 meV per atom higher.", "The relaxed crystal is itself among the listed phases, one from the Materials Project, and the Materials Project or the COD lists a sample in its space group.", "No moments survive from a start with parallel spins.", "The band gap is indirect, from Γ to a point near k = (0, 0, 0.34). The least direct gap lies at Γ. Here k is in the reciprocal axes of the conventional cell."]}, "run_times": {"relaxation_and_ground_state": ["r²SCAN single point (28 atoms, 18 k-points, spin-polarised): 26 s on 4 vCPUs (AMD EPYC).", "r²SCAN single point (28 atoms, 90 k-points): 11 s on 16 vCPUs (AMD EPYC).", "r²SCAN relaxation (28 atoms, 18 k-points, 4 steps): 9 s on 16 vCPUs (AMD EPYC).", "r²SCAN single point with band energies, 2 runs (28 atoms, 18 k-points): 10 s (bands at 13 k-points) and 19 s (bands at 59 k-points) on 16 vCPUs (AMD EPYC).", "Together these used 15 vCPU-minutes."]}}